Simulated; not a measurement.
{"conductor": "Mo (bcc)", "grain_boundary": "asymmetric 40.5° boundary (5 -14 3)/(-5 -13 6) (Σ23)", "guest": "C", "series": ["One C atom in each repeat of the asymmetric 40.5° boundary (5 -14 3)/(-5 -13 6) (Σ23) of Mo (bcc)"], "method_of_the_energies": "Plane-wave PAW DFT in our DFT code, at 0 K, without vibrations or spin–orbit coupling. The periodic cell has 288 atoms, and two boundaries about 15 Å apart, which an inversion makes alike. r²SCAN relaxed its atoms (to 0.015 eV/Å, on a coarser mesh, and without the program's test for saddles) and its third vector. The energies are single points on a mesh of 14 k-points in the whole zone, in a single layer along the normal, with a Gaussian smearing of 0.15 eV extrapolated to none, and with the search for lower electronic states on. Those in PBEsol and RPBE are on r²SCAN's structures, scaled evenly to each method's own bulk volume. The plane waves fade out smoothly around 540 eV in r²SCAN, 510 eV in PBEsol and 510 eV in RPBE. The segregation energy is the cost of moving the guest to the boundary from the perfect crystal, so a negative one favours the boundary. In the perfect crystal the guest has the lowest of 2 forms that r²SCAN relaxed, in holes that a learned potential proposed or in an atom's place. That cell is fixed, and has 144 sites and 64 k-points. Any of the host's atoms that are gained or lost count at the bulk's energy. The clean boundary has the same cutoffs and k-points.", "method_of_the_resistance": "Landauer transmission at zero bias between two semi-infinite perfect crystals, from plane-wave PAW DFT in our DFT code, in r²SCAN, PBEsol and LAK (the meta-GGA of Lebeda, Aschebrock and Kümmel), all on one structure. The junction's potential comes from a slab of 433 atoms, with about 15 Å or more of each crystal, k-points that span 38 Å or more, a Gaussian smearing of 0.1 eV and no search for lower electronic states. Each crystal's potential comes from a bulk run of its own. The plane waves fade out smoothly around 540 eV in r²SCAN, 510 eV in PBEsol and 570 eV in LAK. The conductance per area, G, is averaged over the electrons' energies at 300 K, with the atoms at rest, and is summed over 42 inequivalent k-points in r²SCAN, on a fixed mesh of 10×8. With G₁ and G₂ the perfect crystals' ballistic conductances, the specific resistance is 1/G − (1/G₁ + 1/G₂)/2, a formula that takes the arriving electrons' directions to be randomised. 1 fΩ m² is 10⁻¹⁵ Ω m². The junction is one boundary of the periodic cell, cut midway to the next on each side, and not relaxed again. The program's second, refined self-consistent run was left out.", "structure_found_by": "The clean boundary is the lowest that r²SCAN relaxed after a search on learned potentials. The learned potential PET-MAD relaxed one C atom in each of 262 of the boundary's holes, which gave 82 unlike sites that lie within 4 Å of its plane and beside a disturbed atom. This series takes that potential's three lowest, and others spread evenly over its ranks. This one was number 3 from the lowest, and r²SCAN relaxed it, with no annealing. The guests repeat with the cell.", "tests": "For three lone O and C atoms at such boundaries in Ru and Cu, finer meshes at the boundary changed the segregation energy by at most 0.025 eV (2.5%). A finer sum over k-points, with 15 Å of each crystal in place of 11, changed the added resistance by at most 3% of itself. Thicker grains weren't tested with a guest. Without one, grains about 1.7 times as thick changed the resistance by 7% in MoSi2, by 4% in Cu and by under 2% in seven other conductors. On 15 ordered grain boundaries in 11 conductors, 25 Å of each crystal in the slab changed the resistance by at most 0.5%. As a second code, SIESTA with TBtrans repeated 21 of our smaller general boundaries and faults in PBEsol, on the same structures and by the same formula. Of those, 9 had guests, and all were drawn at random. Our DFT code's whole resistance differed from SIESTA's by a median 0.9%, and by at most 19%.", "lab_check": "We found no usable measurement of what a known amount of an impurity adds to a boundary's resistance. On elemental metals' clean boundaries this method missed its lab check, as in earlier studies, since real polycrystals resisted up to several times as much. These energies haven't been compared with measurements.", "geometry": {"chosen": "At random, from the boundaries with unlike planes on the two sides that fit a small periodic cell, are turned by over 15° and lie over 10° from a symmetric one, leaving out those near Σ3 to Σ11. It stands for a general boundary, but isn't a draw from a real film's.", "lower grain": {"plane": "(5 -14 3)", "along_x": "[-1 -1 -3]"}, "upper grain": {"plane": "(-5 -13 6)", "along_x": "[-1 -1 -3]"}, "disorientation_deg": 40.5, "that_smallest_equivalent_rotation's_axis_from_the_boundary's_normal_deg": 90, "sigma": 23, "largest_strain_of_either_grain_in_the_plane_percent": 0.0, "r²SCAN_lattice_constants_A": [3.151, 3.151, 3.151]}, "guests_per_nm2": 0.66, "segregation_energy_eV": {"r²SCAN": -2.31, "PBEsol": -2.26, "RPBE": -2.1}, "resistance": {"r²SCAN": {"specific_resistance_fOhm_m2": 0.966, "conductance_per_fOhm_m2": 0.5596, "perfect_crystal's_ballistic_conductance_per_fOhm_m2": {"lower grain": 1.23, "upper grain": 1.21}, "percent_of_channels_reflected": {"lower grain": 54.4, "upper grain": 53.7}, "percent_that_must_reflect_for_want_of_a_channel_at_the_same_wavevector_of_this_cell": {"lower grain": 4.0, "upper grain": 3.0}, "change_in_the_resistance_on_every_other_k_point_percent": 1.3}, "PBEsol": {"specific_resistance_fOhm_m2": 0.926, "conductance_per_fOhm_m2": 0.5807, "perfect_crystal's_ballistic_conductance_per_fOhm_m2": {"lower grain": 1.26, "upper grain": 1.25}, "percent_of_channels_reflected": {"lower grain": 54.0, "upper grain": 53.5}, "percent_that_must_reflect_for_want_of_a_channel_at_the_same_wavevector_of_this_cell": {"lower grain": 4.0, "upper grain": 3.0}, "change_in_the_resistance_on_every_other_k_point_percent": 0.6}, "LAK": {"specific_resistance_fOhm_m2": 1.02, "conductance_per_fOhm_m2": 0.535, "perfect_crystal's_ballistic_conductance_per_fOhm_m2": {"lower grain": 1.18, "upper grain": 1.16}, "percent_of_channels_reflected": {"lower grain": 54.7, "upper grain": 54.0}, "percent_that_must_reflect_for_want_of_a_channel_at_the_same_wavevector_of_this_cell": {"lower grain": 4.0, "upper grain": 3.0}, "change_in_the_resistance_on_every_other_k_point_percent": 1.3}}, "its_range_across_methods_as_percent_of_their_mean": 9.3, "resistivity_that_one_such_boundary_across_a_line_every_10_nm_would_add_uOhm_cm": {"r²SCAN": 9.66, "PBEsol": 9.26, "LAK": 10.2}, "the_clean_boundary": {"r²SCAN_energy_J_m2": 2.13, "specific_resistance_fOhm_m2": {"r²SCAN": 0.928, "PBEsol": 0.891, "LAK": 0.975}}, "added_resistance": {"fOhm_m2": {"r²SCAN": 0.038, "PBEsol": 0.034, "LAK": 0.041}, "as_percent_of_the_clean": {"r²SCAN": 4.1, "PBEsol": 3.9, "LAK": 4.2}, "agreement": "Every method has the resistance rise.", "fOhm_m2_on_every_other_k_point": {"r²SCAN": 0.041, "PBEsol": 0.037, "LAK": 0.044}}, "the_boundary": {"about": "In r²SCAN, against the perfect crystal with as many atoms. An atom is disturbed if its dozen or so nearest neighbours lie, as a root mean square, over 0.27 Å from their places on either side. Those counts, the distances and the holes are of the host's atoms alone. A guest's neighbours reach to 1.25 times its shortest bond to another element, allowing for the atoms' sizes.", "guests": [{"height_over_the_boundary's_plane_A": -0.9, "neighbours_A": [["Mo", 2.06], ["Mo", 2.1], ["Mo", 2.14], ["Mo", 2.2], ["Mo", 2.24], ["Mo", 2.29], ["Mo", 2.4]], "Voronoi_volume_A3": 9.7, "Bader_charge_e": -1.53}], "the_guest_in_the_bulk": {"sort": "an added atom", "neighbours_A": [["Mo", 1.95], ["Mo", 1.95], ["Mo", 2.18], ["Mo", 2.18], ["Mo", 2.18], ["Mo", 2.18]], "Voronoi_volume_A3": 9.2, "Bader_charge_e": -1.56}, "farthest_that_a_host_atom_moved_A": 0.18, "with_the_guests": {"repeat's_area_A2": 150.6, "excess_volume_A3_per_A2": 0.27, "disturbed_atoms_per_nm2": 33.2, "thickness_of_their_layer_A": 5.7, "change_in_pairs_within_3.8_A_per_nm2": {"Mo–Mo": -10.6}, "shortest_distances_A": {"Mo–Mo": {"here": 2.43, "in_the_bulk": 2.73}}, "roomiest_hole's_distance_to_its_atoms_A": {"here": 2.13, "in_the_bulk": 1.76}}, "clean": {"repeat's_area_A2": 150.6, "excess_volume_A3_per_A2": 0.23, "disturbed_atoms_per_nm2": 34.5, "thickness_of_their_layer_A": 5.6, "change_in_pairs_within_3.8_A_per_nm2": {"Mo–Mo": -10.6}, "shortest_distances_A": {"Mo–Mo": {"here": 2.42, "in_the_bulk": 2.73}}, "roomiest_hole's_distance_to_its_atoms_A": {"here": 2.12, "in_the_bulk": 1.76}}}, "structure": {"repeat_in_the_plane_A": [[10.4499, 0.0, 0.0], [0.95, 14.4074, 0.0]], "lower_crystal": {"fills_the_heights_below_A": 0.0, "vectors_A": [[-5.225, 0.0, 0.0], [-0.95, -14.4074, 0.0], [0.475, -5.1992, 0.2078]], "atoms_A": [["Mo", 5.462, 9.803, -0.104]]}, "atoms_between_A": [["Mo", 5.929, 4.619, 0.067], ["Mo", 0.706, 4.617, 0.068], ["Mo", 2.142, 13.808, 0.33], ["Mo", 7.367, 13.808, 0.336], ["Mo", 2.613, 8.609, 0.534], ["Mo", 7.838, 8.61, 0.536], ["Mo", 3.087, 3.423, 0.698], ["Mo", 8.31, 3.422, 0.7], ["Mo", 4.515, 12.608, 0.952], ["Mo", 9.737, 12.611, 0.96], ["Mo", 4.99, 7.422, 1.159], ["Mo", 10.216, 7.424, 1.161], ["Mo", 5.461, 2.238, 1.318], ["Mo", 0.236, 2.238, 1.319], ["Mo", 1.663, 11.416, 1.594], ["Mo", 6.89, 11.415, 1.595], ["Mo", 2.133, 6.237, 1.761], ["Mo", 7.363, 6.239, 1.764], ["Mo", 2.62, 1.029, 1.95], ["Mo", 7.843, 1.034, 1.954], ["Mo", 4.036, 10.229, 2.219], ["Mo", 9.257, 10.232, 2.221], ["Mo", 4.514, 5.058, 2.378], ["Mo", 9.737, 5.057, 2.382], ["Mo", 11.156, 14.249, 2.569], ["Mo", 5.943, 14.244, 2.574], ["Mo", 1.188, 9.048, 2.861], ["Mo", 6.42, 9.042, 2.861], ["Mo", 1.658, 3.866, 2.964], ["Mo", 6.882, 3.866, 2.964], ["Mo", 3.102, 13.039, 3.241], ["Mo", 8.323, 13.042, 3.266], ["Mo", 8.776, 7.866, 3.443], ["Mo", 3.551, 7.868, 3.444], ["Mo", 4.048, 2.67, 3.588], ["Mo", 9.272, 2.667, 3.592], ["Mo", 5.451, 11.849, 3.865], ["Mo", 10.657, 11.867, 3.876], ["Mo", 5.951, 6.666, 4.07], ["Mo", 0.725, 6.669, 4.071], ["Mo", 1.197, 1.485, 4.192], ["Mo", 6.421, 1.48, 4.204], ["Mo", 2.617, 10.674, 4.511], ["Mo", 7.839, 10.669, 4.521], ["Mo", 3.063, 5.484, 4.662], ["Mo", 8.293, 5.484, 4.663], ["Mo", 3.6, 0.262, 4.835], ["Mo", 8.794, 0.279, 4.859], ["Mo", 4.984, 9.499, 5.138], ["Mo", 10.202, 9.514, 5.141], ["Mo", 5.469, 4.288, 5.277], ["Mo", 10.694, 4.285, 5.279], ["Mo", 1.634, 13.524, 5.378], ["Mo", 6.88, 13.489, 5.457], ["Mo", 7.837, 3.125, 5.785], ["Mo", 2.621, 3.112, 5.79], ["Mo", 2.117, 8.288, 5.822], ["Mo", 7.351, 8.276, 5.828], ["Mo", 4.527, 7.101, 6.221], ["Mo", 9.756, 7.106, 6.223], ["Mo", 3.992, 12.341, 6.311], ["Mo", 9.193, 12.391, 6.377], ["Mo", 10.195, 1.889, 6.471], ["Mo", 4.968, 1.892, 6.474], ["Mo", 1.1, 11.18, 6.734], ["Mo", 6.302, 11.102, 6.753], ["Mo", 2.231, 0.746, 7.018], ["Mo", 7.4, 0.839, 7.116], ["Mo", 1.583, 5.909, 7.142], ["Mo", 6.814, 5.925, 7.142], ["Mo", 8.819, 9.882, 7.396], ["Mo", 3.591, 9.807, 7.404], ["C", 2.371, 13.098, 7.404], ["Mo", 3.889, 4.596, 7.519], ["Mo", 9.134, 4.592, 7.527], ["Mo", 5.974, 13.952, 7.788], ["Mo", 11.024, 14.013, 7.836], ["Mo", 6.632, 3.263, 8.029], ["Mo", 1.406, 3.197, 8.042], ["Mo", 0.786, 9.026, 8.25], ["Mo", 6.009, 8.99, 8.279], ["Mo", 9.361, 6.977, 8.659], ["Mo", 4.127, 6.964, 8.664], ["Mo", 7.427, 11.701, 8.954], ["Mo", 2.198, 11.677, 8.997], ["Mo", 3.959, 2.036, 9.17], ["Mo", 3.462, 13.974, 9.216], ["Mo", 9.185, 2.033, 9.22], ["Mo", 8.659, 13.976, 9.253], ["Mo", 10.589, 4.47, 9.689], ["Mo", 5.346, 4.472, 9.697], ["Mo", 1.534, 6.706, 9.825], ["Mo", 6.763, 6.691, 9.828], ["Mo", 9.815, 11.234, 9.917], ["Mo", 4.587, 11.217, 9.949], ["Mo", 8.29, 8.943, 9.951], ["Mo", 3.061, 8.937, 9.961], ["Mo", 5.888, 13.578, 10.388], ["Mo", 6.32, 1.542, 10.403], ["Mo", 11.117, 13.581, 10.426], ["Mo", 1.115, 1.529, 10.429], ["Mo", 2.558, 3.839, 10.704], ["Mo", 7.784, 3.841, 10.706], ["Mo", 9.163, 6.144, 11.098], ["Mo", 3.936, 6.147, 11.107], ["Mo", 10.625, 8.471, 11.182], ["Mo", 5.405, 8.462, 11.184], ["Mo", 6.874, 10.731, 11.329], ["Mo", 1.632, 10.721, 11.364], ["Mo", 3.054, 13.066, 11.612], ["Mo", 8.276, 13.073, 11.612], ["Mo", 3.499, 1.026, 11.739], ["Mo", 8.72, 1.03, 11.752], ["Mo", 4.922, 3.306, 12.033], ["Mo", 10.147, 3.307, 12.036], ["Mo", 1.129, 5.651, 12.291], ["Mo", 6.354, 5.647, 12.293], ["Mo", 7.78, 7.959, 12.466], ["Mo", 2.556, 7.959, 12.473], ["Mo", 9.223, 10.274, 12.596], ["Mo", 4.013, 10.274, 12.597], ["Mo", 5.413, 12.579, 12.783], ["Mo", 10.635, 12.577, 12.798], ["Mo", 5.884, 0.514, 13.006], ["Mo", 0.669, 0.515, 13.015], ["Mo", 7.293, 2.811, 13.216], ["Mo", 2.073, 2.812, 13.217], ["Mo", 8.724, 5.12, 13.499], ["Mo", 3.5, 5.12, 13.504], ["Mo", 10.149, 7.457, 13.704], ["Mo", 4.926, 7.458, 13.705], ["Mo", 6.359, 9.767, 13.866], ["Mo", 1.138, 9.768, 13.867], ["Mo", 7.789, 12.083, 14.047], ["Mo", 2.571, 12.087, 14.05], ["Mo", 8.268, 0.019, 14.27], ["Mo", 3.045, 0.017, 14.271], ["Mo", 9.679, 2.311, 14.496], ["Mo", 4.455, 2.312, 14.497], ["Mo", 0.656, 4.626, 14.741], ["Mo", 5.882, 4.627, 14.744], ["Mo", 2.081, 6.948, 14.952], ["Mo", 7.306, 6.948, 14.952], ["Mo", 8.732, 9.265, 15.119], ["Mo", 3.506, 9.265, 15.124]], "upper_crystal": {"fills_the_heights_above_A": 15.226, "vectors_A": [[-5.225, 0.0, 0.0], [-0.95, -14.4074, 0.0], [1.425, 2.3177, 0.2078]], "atoms_A": [["Mo", 8.731, 9.265, 15.122]]}}, "run_times": ["relaxations of the guest in the boundary's holes, on the learned potential PET-MAD (288 atoms): 974 s on 32 vCPUs (AMD EPYC).", "r²SCAN relaxation of the boundary with its guest, in our DFT code (288 atoms): 25 s on one H200.", "r²SCAN single points of the grains' perfect crystals, in our DFT code, 2 runs (1 atoms): 8 to 12 s each on one H200.", "r²SCAN relaxation of the clean boundary, in our DFT code (286 atoms): 16 s on one H200.", "relaxations of the guest in the perfect crystal's holes, on the learned potential PET-MAD (145 atoms): 44 s on 32 vCPUs (AMD EPYC).", "r²SCAN relaxation of the guest in the perfect crystal, in our DFT code, 2 runs (144 to 145 atoms): 14 to 24 s each on one H200.", "r²SCAN single point of the perfect supercell, in our DFT code, 2 runs (144 atoms): 8 to 79 s each on one H200.", "r²SCAN single point of the guest in the perfect crystal, in our DFT code (145 atoms): 89 s on one H200.", "PBEsol relaxation of the bulk, in our DFT code (1 atoms): 7 s on 16 vCPUs (AMD EPYC).", "PBEsol single point of the guest in the perfect crystal, in our DFT code (145 atoms): 55 s on one H200.", "PBEsol single point of the perfect supercell, in our DFT code (144 atoms): 38 s on one H200.", "RPBE relaxation of the bulk, in our DFT code (1 atoms): 9 s on 16 vCPUs (AMD EPYC).", "RPBE single point of the guest in the perfect crystal, in our DFT code (145 atoms): 60 s on one H100.", "RPBE single point of the perfect supercell, in our DFT code (144 atoms): 38 s on one H200.", "r²SCAN single point of the bicrystal with its guests, in our DFT code (288 atoms): 175 s on one H200.", "PBEsol single point of the bicrystal with its guests, in our DFT code (288 atoms): 89 s on one H200.", "PBEsol single points of the grains' perfect crystals, in our DFT code (1 atoms): 18 s on one H200.", "RPBE single point of the bicrystal with its guests, in our DFT code (288 atoms): 88 s on one H200.", "RPBE single points of the grains' perfect crystals, in our DFT code (1 atoms): 10 s on one H200.", "r²SCAN single point of the bicrystal, in our DFT code (286 atoms): 163 s on one H200.", "PBEsol single point of the bicrystal, in our DFT code (286 atoms): 86 s on one H200.", "RPBE single point of the bicrystal, in our DFT code (286 atoms): 91 s on one H200.", "r²SCAN transmission in our DFT code, 2 runs (432 to 433 atoms): 533 to 554 s each on one H200.", "PBEsol transmission in our DFT code, 2 runs (432 to 433 atoms): 497 to 567 s each on one H200.", "LAK transmission in our DFT code, 2 runs (432 to 433 atoms): 610 to 631 s each on one H200.", "r²SCAN relaxation of the boundary with its guests taken out again, in our DFT code (286 atoms): 23 s on one H200."]}